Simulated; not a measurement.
{"formula": "Ca2TaWO6", "space_group": "R3", "property": "lattice thermal conductivity", "of": {"temperature_K": 600}, "method": {"name": "the phonons' Boltzmann equation with three-phonon, four-phonon and isotope scattering but none by spins, and wave-like tunnelling between branches, on forces from r²SCAN+U", "program": "The DFT code, phono3py 4.13 and FourPhonon 1.3, with our own scripts for the force constants", "known_error": "In our tests near 300 K, some in PBEsol, crystals that were too anharmonic for this method or had imaginary modes came out at 0.3 to 4 times the measured value."}, "notes": ["The crystal is taken as perfectly ordered, and any mixing of its elements on one kind of site, as in a solid solution, would usually lower the conductivity, and greatly if their masses differ widely.", "The forces are those of the antiferromagnetic state that was calculated, at 0 K. Heat that the spins carry is left out, and so is their scattering of phonons. That scattering would lower the lattice's part, above all where the spins are disordered. In our test at 300 K, MnF₂, MnO and MnTe, and NiO and Fe₂O₃ with a U, came out at 0.7 to 1.4 times their measured conductivities, but Cr₂O₃ at 3.4 times.", "An element's sites are numbered in the order in which the structure lists them.", "Wavevectors q are in the reciprocal axes of the conventional cell.", "The values leave out spin–orbit coupling.", "The remaining notes are on the crystal's structure and ground state.", "The gap in r²SCAN+U may be too narrow, but a U on Mo or W can also open a gap in a crystal that is really a metal.", "The magnetic orders were compared without spin–orbit coupling, which is strong on W, and can change which is lowest.", "r²SCAN+U can choose the wrong magnetic order, or give one to a crystal that really has none."], "caution": "Some of these results are doubtful; see the notes after them.", "structure": {"cell": {"a": 5.61, "c": 13.734}, "sites": [["Ca", "3a", 0, 0, 0], ["Ca", "3a", 0, 0, 0.4978], ["Ta", "3a", 0, 0, 0.2313], ["W", "3a", 0, 0, 0.7311], ["O", "9b", 0.0062, 0.4143, 0.9744], ["O", "9b", 0.0861, 0.7305, 0.8102]], "relaxed_in": "r²SCAN+U (U = 3 eV on W)", "starting_structure": "a calculated one from the Alexandria database"}, "values": {"conductivity_W_per_m_K": null}, "ground_state": {"method": "r²SCAN+U", "program": "dft", "energy_above_hull_meV_per_atom": 92, "magnetic_order": "antiferromagnetic"}, "notes_on_the_results": {"notes": ["The conductivity isn't settled, since at 600 K the calculated widths of its phonons are on average 9.7% of their frequencies, and we trust this perturbation theory only up to 8%. The fitted force constants give no imaginary phonon.", "The solution itself came to 2.01 W/(m K), as a mean over directions. That and the figures below may be far off, and count as no values. In our tests, crystals that were too anharmonic mostly came out at 0.4 to 0.9 times their measured conductivities, but CuI at 4 times. The force constants were fitted to the forces in 70 randomly displaced supercells, with Born charges found by perturbation theory with PBEsol+U, on the crystal as relaxed in that, with a U of 6.2 eV on W.", "By direction, the solution came to 2.14 W/(m K) in the plane of a and b, and 1.75 along c.", "The heat capacity is 3.11 MJ/(m³ K). In displacements as large as classical thermal motion's, the cubic forces are 21% of the harmonic ones. The strongest bonds set that figure, which says little of a loosely held atom. Over all the modes, most of which carry little heat, the phonons' widths are on average 9.7% of their frequencies. Four-phonon collisions make 19% of the scattering of those that carry the heat.", "Half of the heat is carried by phonons below 61 cm⁻¹, and nine tenths below 385, in a spectrum that reaches 801 and whose widest gap runs from 469 to 548. Half is carried by free paths of over 7.2 nm, in modes that hold 0.71% of the heat capacity. Half is carried by phonons that are faster than 3.1 km/s, and half by those that live longer than 1.9 ps. These medians follow whichever modes still carry the heat, so more scattering can raise them.", "By frequency, in steps of 100 cm⁻¹ from zero, the shares of the heat are 71, 10, 6, 3, 3 and 3%, with 4% above 600. By branch, counted from the lowest at each wavevector, the first 6 carry 23, 27, 22, 1, 1 and 2%, and the other 24 together 25%.", "These are the 8 modes with the largest shares of the heat on this mesh of 1,215 wavevectors, each with its number of equivalent wavevectors, its frequency, speed and lifetime, and their joint share: branch 3 at q = (1/9, 0, 0), ×6, 49 cm⁻¹, 6.4 km/s, 5.6 ps, 6.2%; branch 1 at q = (1/9, 0, 0), ×6, 24 cm⁻¹, 3.6 km/s, 15 ps, 5.2%; branch 3 at q = (0, 0, 1/5), ×2, 25 cm⁻¹, 5.1 km/s, 27 ps, 3.8%; branch 2 at q = (1/9, 0, 0), ×6, 28 cm⁻¹, 3.8 km/s, 7.7 ps, 3.1%; branch 2 at q = (1/9, 0, 1/5), ×6, 34 cm⁻¹, 3.9 km/s, 8.7 ps, 2.8%; branch 3 at q = (0, 1/9, 1/5), ×6, 60 cm⁻¹, 6.3 km/s, 3.3 ps, 2.8%; branch 3 at q = (1/9, 0, 1/5), ×6, 54 cm⁻¹, 5.6 km/s, 3.5 ps, 2.4%; branch 2 at q = (0, 1/9, 1/5), ×6, 26 cm⁻¹, 2.9 km/s, 10 ps, 1.8%. The modes nearest Γ also stand for the longer waves that the mesh misses, so their shares, and those of the lowest frequencies, depend on the mesh. The four-phonon rates are sampled at random, so the lifetime and share of a mode that is scattered mostly that way can be far off.", "It would be 17% higher without four-phonon scattering, the same with one isotope of each element, and the same by relaxation times, which treat every collision as resisting the flow. Tunnelling between modes gives 38% of it, or 0.77 W/(m K), which is left out of the shares of the heat above. Our own correction for the longest sound waves, which phono3py's mesh samples poorly, gives 8% of the conductivity. In grains of 100 nm, whose walls scatter every phonon, it is 1.83 W/(m K), or 91% as much. That includes 0.77 W/(m K) of tunnelling, which was calculated again with the walls' scattering added to the modes' widths. Of the heat in those grains, tunnelling aside, half is carried below 70 cm⁻¹ and nine tenths below 431, and the lowest three branches carry 67%. With tunnelling, the conductivity within such a grain is 1.98 W/(m K) along a, 1.98 along b and 1.55 along c. Tunnelling isn't calculated again for the mean values without four-phonon scattering and with one isotope of each element, but is held at 0.77 W/(m K).", "By the fitted force constants, the lowest optical mode at Γ is 114 cm⁻¹, moving the atoms mostly along c, with 83% of its kinetic energy on Ca (80% on Ca2) and 12% on O; and the lowest mode of the waves that double the cell, at q = (0, 1/2, 1), is 71 cm⁻¹, with 30% of its kinetic energy on Ta, 27% on Ca (16% on Ca1 and 11% on Ca2), 26% on W and 18% on O. A mode can be low because its atoms are heavy, so these shares needn't show which atom is held most loosely.", "At 600 K its phonons are strongly damped. Heat then also shifts their frequencies, which is left out, and can change the value by a third or more.", "A separate calculation of its harmonic spectrum, by frozen waves, found no imaginary mode at its own wavevectors.", "The remaining notes are on the crystal's structure and ground state.", "Another structure of this formula, one from the Materials Project in space group P2_1/c, lies 26 meV per atom below the crystal.", "The lowest calculated mixture of competing phases rests on the fitted energy of W, with which that metal's compounds are usually off by 0.1 eV for each of its atoms, and seldom by over 0.3. Alloys and other metal-rich compounds of W are left out in r²SCAN+U, and one of them might lower the mixture."]}, "run_times": {"this_property": ["Drawing of randomly displaced supercells: 3 s on 4 vCPUs (AMD EPYC).", "r²SCAN+U single point, 74 runs (spin-polarised): from 8 s (60 atoms, 6 k-points) to 1.7 min (100 atoms, 2×2×2 k-mesh) on 16 vCPUs, summing to 41 min.", "PBEsol+U single point (20 atoms, 32 k-points, spin-polarised): 10 s on 4 vCPUs (Intel Xeon).", "PBEsol+U single point (20 atoms, 196 k-points, spin-polarised): 19 s on 16 vCPUs (Intel Xeon).", "PBEsol+U relaxation (20 atoms, 32 k-points, spin-polarised, 6 steps): 10 s on 16 vCPUs (Intel Xeon).", "PBEsol+U single point with band energies, 2 runs (20 atoms, 196 k-points, spin-polarised): 19 s (bands at 10 k-points) and 21 s (bands at 47 k-points) on 16 vCPUs (Intel Xeon).", "PBEsol+U DFPT permittivity and Born charges with their ground state (20 atoms, 32 k-points, further k-points of its own for the field's response, spin-polarised): 18 s on 16 vCPUs (Intel Xeon).", "phono3py and FourPhonon, phonon Boltzmann transport with three-phonon scattering and randomly sampled four-phonon processes, after a fit of force constants to given forces (10 atoms, 1,215 three-phonon q-points): 6.2 min on 16 vCPUs (AMD EPYC).", "Together these used 13 vCPU-hours."]}}